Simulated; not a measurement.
{"material": "amorphous Co₈₉B₁₁", "nominal_atomic_percent": {"B": 11.0, "Co": 89.0}, "how_its_cells_were_made": "The learned potential PET-OMat-S 1.0 cooled 4 melts of about 100 atoms (starting temperature 2500 to 2900 K) at 70 to 80 K/ps, with its pressure corrected to DFT's, to 45% of their starting temperature, and then to 300 K in a few ps. VASP, in r²SCAN at one k-point, with collinear spin from a ferromagnetic start, then relaxed each glass's atoms and volume at 0 K. So fast a quench leaves more disorder than a real glass has, and the composition may really crystallise or unmix.", "cell": "Number 3 of 4. One cell's values scatter about the glass's.", "atoms_in_the_cell": {"B": 11, "Co": 89}, "structure": {"method": "A learned potential's quench, relaxed in r²SCAN by VASP.", "cubic_cell_side_angstrom": 10.107, "positions_angstrom": {"B": [[6.9, 7.06, 6.61], [9.45, 4.37, 3.77], [9.4, 1.52, 3.85], [9.06, 10.02, 9.05], [2.66, 3.0, 7.42], [2.42, 9.11, 9.84], [7.84, 6.01, 5.54], [6.89, 9.34, 1.35], [8.95, 3.88, 7.51], [1.55, 8.36, 2.84], [7.68, 6.81, 9.51]], "Co": [[2.95, 6.22, 8.19], [5.42, 5.64, 2.89], [0.83, 9.29, 1.22], [3.44, 2.8, 5.52], [9.08, 8.46, 3.01], [5.92, 6.27, 8.32], [6.18, 8.05, 10.05], [0.72, 7.61, 4.53], [4.85, 7.87, 6.95], [6.54, 8.99, 5.83], [4.05, 8.08, 9.18], [6.93, 2.31, 8.01], [4.62, 3.79, 1.17], [8.51, 0.49, 2.2], [6.41, 1.1, 6.09], [8.61, 6.2, 7.68], [1.39, 5.41, 4.25], [9.5, 6.21, 10.07], [6.49, 5.52, 0.61], [9.06, 6.28, 3.79], [7.36, 8.34, 8.1], [6.14, 1.27, 1.86], [6.75, 3.65, 2.08], [3.43, 0.39, 8.69], [8.39, 2.59, 5.89], [8.58, 5.08, 1.81], [8.06, 4.49, 9.23], [0.55, 4.95, 8.32], [1.8, 5.44, 0.22], [1.01, 1.67, 2.36], [7.65, 2.54, 0.33], [0.76, 4.4, 2.23], [6.6, 9.44, 3.31], [5.58, 5.98, 5.48], [5.03, 3.12, 3.5], [0.59, 9.95, 3.73], [5.08, 1.84, 9.87], [1.5, 2.3, 8.97], [2.05, 4.68, 6.33], [2.46, 1.17, 4.29], [5.65, 3.99, 9.0], [8.77, 8.62, 0.41], [2.29, 3.16, 0.91], [8.37, 0.01, 4.74], [9.19, 2.02, 8.43], [2.65, 3.33, 3.26], [2.82, 7.69, 1.19], [0.16, 1.14, 5.68], [5.12, 7.83, 2.09], [5.67, 10.02, 8.18], [8.75, 7.85, 5.84], [3.09, 5.34, 2.14], [7.28, 0.35, 9.81], [4.75, 8.27, 4.47], [0.54, 6.83, 1.97], [7.07, 4.59, 6.88], [10.0, 3.62, 0.23], [3.78, 4.93, 4.54], [0.87, 6.78, 6.81], [4.62, 9.79, 0.73], [3.81, 1.63, 2.13], [2.35, 0.85, 0.57], [4.38, 4.66, 7.04], [7.4, 4.45, 4.25], [2.56, 9.09, 5.04], [9.64, 8.24, 8.2], [3.21, 9.53, 2.71], [2.18, 1.05, 6.81], [7.16, 1.91, 3.9], [8.46, 0.16, 7.1], [2.99, 7.11, 3.52], [0.95, 10.09, 8.7], [0.54, 9.16, 6.29], [5.77, 3.22, 5.62], [7.51, 7.21, 1.85], [4.9, 0.73, 4.13], [2.52, 8.63, 7.43], [8.97, 2.88, 2.49], [0.61, 2.99, 6.9], [0.64, 3.05, 4.42], [9.52, 4.89, 5.78], [3.08, 6.82, 5.84], [4.55, 2.18, 7.56], [9.83, 1.21, 0.39], [3.3, 3.97, 9.08], [4.27, 5.99, 0.17], [4.24, 0.05, 6.28], [6.97, 7.28, 4.13], [1.3, 7.5, 9.38]]}}, "density": {"method": "The volume that VASP's r²SCAN gave after the learned potential's quench.", "known_error": "Against 31 measured amorphous metals it was 3% high on average, and its root-mean-square error in a change was 9%.", "g_per_cm3": 8.63}}